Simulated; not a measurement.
{"formula": "Sc2Al3Ge", "space_group": "R-3m", "property": "relaxed structure and formation energy", "method": {"name": "r²SCAN", "program": "dft", "known_error": "On alloys and other crystals with few anions or none in our tests, it missed measured formation enthalpies by 0.05 eV per atom and volumes by 1.5% on average. Its competing phases and elements may have used any of our builds. Put on one zero, their energies agreed within 0.13 meV per atom in nine of ten, but about one magnetic run in fifty ended in another state."}, "notes": ["A learned potential took the relaxation's first steps, and DFT finished it. No distortion of lower symmetry was looked for, except any that an order of spins or orbitals brings, so the crystal may be unstable against one.", "The hull is built from a list of measured and predicted phases of these elements, in the same method. Most of those were relaxed by a learned potential and then loosely by DFT, which in a few left the potential's cell as it was.", "In our tests the cohesive energies of 22 transition metals missed by 0.4 eV per atom on average, and a compound carries its elements' errors in proportion.", "The states at the Fermi level are averaged over about 0.1 eV.", "The formation energy is relative to hcp Sc (ferromagnetic in r²SCAN, unlike the real metal; the moments lower that metal by about 40 meV per Sc atom), fcc Al and diamond Ge.", "Our list of phases has no other structure of this formula, so none was compared."], "values": {"formation_energy_eV_per_atom": -0.523, "energy_above_hull_meV_per_atom": 96, "cohesive_energy_eV_per_atom": 4.31, "band_gap_eV": 0.0, "states_at_fermi_level_per_eV_per_atom": 0.31, "unenhanced_sommerfeld_coefficient_mJ_per_K2_per_mol_of_atoms": 0.72, "density_g_per_cm3": 3.83, "volume_Å3_per_atom": 17.61, "magnetic_order": "none", "dimensions_of_bonding": 3, "is_polar": false, "nearest_neighbours_Å": {"Al–Ge": 2.65, "Sc–Al": 3.09}, "neighbours": {"Sc": "9 Al (6 at 3.09 and 3 at 3.14 Å), 3 Ge at 3.12 Å and 4 Sc (1 at 3.18 and 3 at 3.27 Å)", "Al": "2 Ge at 2.65 Å, 4 Al at 2.66 Å and 6 Sc (4 at 3.09 and 2 at 3.14 Å) [icosahedron]", "Ge": "6 Al at 2.65 Å and 6 Sc at 3.12 Å [icosahedron]"}, "lowest_mixture_of_other_formulas": [{"formula": "ScAl3", "space_group": "Pm-3m", "share_of_atoms": 0.667, "formation_energy_eV_per_atom": -0.481, "structure_is_from": "the Materials Project"}, {"formula": "ScGe", "space_group": "Cmcm", "share_of_atoms": 0.333, "formation_energy_eV_per_atom": -0.895, "structure_is_from": "the Materials Project"}], "energy_above_that_mixture_meV_per_atom": 96}, "structure": {"cell": {"a": 5.31, "c": 12.982}, "sites": [["Sc", "6c", 0, 0, 0.3775], ["Al", "9d", 0.5, 0, 0.5], ["Ge", "3a", 0, 0, 0]], "relaxed_in": "r²SCAN", "before_relaxation": {"source": "a calculated one from the Alexandria database", "space_group": "R-3m", "cell": {"a": 5.324, "c": 13.106}, "sites": [["Sc", "6c", 0, 0, 0.377], ["Al", "9d", 0.5, 0, 0.5], ["Ge", "3a", 0, 0, 0]]}}, "notes_on_the_results": {"notes": ["No lower state came from starting with parallel or opposed spins."]}, "run_times": {"relaxation_and_ground_state": ["The learned potential PET-MAD, first guess at the structure, which DFT may not use (6 atoms): 10 s on 4 vCPUs (AMD EPYC).", "r²SCAN single point, 11 runs: from 4 s (6 atoms, 7×7×7 k-mesh, light settings) to 23 s (12 atoms, 200 k-points, spin-polarised, light settings) on 4 vCPUs, summing to 87 s.", "r²SCAN single point, 2 runs (12 atoms, spin-polarised, light settings): 6 s (216 k-points) and 7 s (200 k-points) on 16 vCPUs (AMD EPYC).", "r²SCAN relaxation (6 atoms, 7×7×7 k-mesh, 4 steps): 8 s on 4 vCPUs (Intel Xeon).", "r²SCAN relaxation (6 atoms, 1,024 k-points, 4 steps): 4 s on 16 vCPUs (AMD EPYC).", "r²SCAN single point with band energies (6 atoms, 432 k-points, bands at 209 k-points): 7 s on 4 vCPUs (AMD EPYC).", "Together these used 12 vCPU-minutes."]}}